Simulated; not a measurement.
{"step": "SiI3N(C(CH3)(NCH(CH3)2))(CH(CH3)2)* → iPr-amd* + SiI3*", "abbreviations": {"iPr-amd": "N,N'-diisopropylacetamidinate, C8H17N2"}, "face": "NiSi(010)", "about": "Part of a network of reactions for the thermal atomic layer deposition of NiSi on itself. The slab was cut from the crystal at rev-vdW-DF2's lattice (a = 5.156, b = 3.364, c = 5.600 Å), and is 6.7 Å thick, with its lowest 40% of atoms held and Ni and Si outermost. In rev-vdW-DF2 its surface energy is 16% above that of the lowest face that was tried, (111), at chemical potentials midway between those of the film's equilibria with its two neighbouring solids. In rev-vdW-DF2's tests of this slab with Cl, CO and an adatom, a finer k-mesh than the energies' moved an energy of adsorption by up to 0.01 eV (0.9%), a wider cell (where the site was the same) by 0.05 eV (3.9%), and more held layers by 0.03 eV (2.3%), where the percentages are of those energies' mean size. Large adsorbates in the wide cell also shift the top atoms sideways, by up to 0.5 Å, which those tests don't cover. ", "method": "Plane-wave PAW DFT in our DFT code. rev-vdW-DF2 made the structures and vibrations, from starts that learned potentials proposed, and r²SCAN+rVV10, optB88-vdW and RPBE are single points on those structures. optB88-vdW is close kin to rev-vdW-DF2, so their agreement shows little, and RPBE has no dispersion, so it binds large fragments too weakly. A star marks what is adsorbed. Each fragment is alone in its cell on a clean face, where a film that grows is crowded and rough. Energies are electronic, with no zero-point energy unless they say so. The slab is Ni60Si60, with its lowest 48 atoms held, in a cell of 1.73 nm² by 27.5 Å, with a dipole correction. Its k-mesh is 2×2 shifted for structures and 3×3 shifted for energies, which are extrapolated from a Gaussian smearing of 0.2 eV. Each energy had a search for lower electronic states. rev-vdW-DF2's also tested for a magnet, and the other methods have spin only where it found one. Wavenumbers are with the slab held still, so by the reduced mass the stretch of a bond to one of its atoms is too low, by up to about half where that atom is much the lighter. Reactants and products are each at their lowest found, and apart, from runs that aren't among those timed here. For a metal complex that any cycle doses, a whole silane, H2, O2, O3 and N2O, that is only among the forms in which it lands from the gas. Free molecules and solids were relaxed in rev-vdW-DF2 too, in cells and meshes of their own, and each method has one cutoff for them and the slab. Atoms count as bonded within 1.22 times the sum of their covalent radii plus 0.1 Å, and hollows of different stacking aren't told apart.", "search": "The learned potential PET-MAD began 36 scans and 80 guesses with the bonds half made, and refined the lowest. Another learned potential climbed from 32 copies of the lowest tops. DFT tried 4 of the lowest paths, and a lower one may exist. Moves between sites and conformers are taken to be faster than the step. One calculator jumped between all these structures, which is the likely cause of any warning on its trajectory's energy.", "known_errors": ["Against 15 barriers of small molecules on Ru, Rh, Ir and NiAl, derived from measurements (three are those of functionals that match molecular beams, one of them RPBE), the mean absolute error was 0.41 eV (46% of the mean size) in rev-vdW-DF2, 0.50 (55%) in r²SCAN+rVV10, 0.35 (39%) in optB88-vdW and 0.16 (18%) in RPBE. On average rev-vdW-DF2 put the 7 from the gas 0.56 eV (77%) too low, the 5 splittings on the surface 0.29 eV (31%) too low and the 3 recombinations 0.28 eV (22%) too high. In rev-vdW-DF2, 29 differences between them of over 0.2 eV (0.87 on average) were 58% off, and 86% had the right sign. So rev-vdW-DF2 missed our pass mark (0.2 eV and 25%, with differences under 50% off and 85% right in sign). RPBE met it. Trends between faces are barely tested. No measured case had a halogen, a precursor or a large ligand, or was on Mo or a silicide.", "A random 162 steps were searched again on PET-MAD alone, about three times as hard and from another seed. In rev-vdW-DF2 its top was over 0.1 eV lower (about 14% of a typical barrier) in 24, and that much higher in 11. Only 10 of the lower ones were converged saddles that lead to the products, and those were at most 0.5 eV lower.", "As a test of the program alone, VASP made r²SCAN+rVV10 single points on the same structures for 1099 steps of smaller fragments without spin. Its barriers differed from our DFT code's by a mean 0.004 eV (0.6% of their mean size), and by at most 0.03."], "outcome": "On the lowest proposed path DFT couldn't converge this step's saddle, so the barrier is only an estimate, which may be too high or too low. The top is no stationary point: DFT relaxed it with its reacting coordinates held where PET-MAD's path was highest, and with springs on any other bond within the adsorbate that was about to part. Its distances from the slab were held too, as a first relaxation slid away from that point or was otherwise unsound. ", "in_rev-vdW-DF2": {"apart": {"SiI3N(C(CH3)(NCH(CH3)2))(CH(CH3)2)*": "I to 1 Ni; I to 1 Si", "iPr-amd*": "N to 1 Si (×2)", "SiI3*": "I to 1 Ni (×2); Si to 1 Si; I to 1 Ni and 2 Si"}, "at_the_top": {"bonds_to_the_slab_Å": {"N6–Si(s)": [1.82], "I29–Ni(s)": [3.02], "I31–Ni(s)": [2.62, 2.73], "I31–Si(s)": [2.97]}, "own_bonds_Å": {"C1–C5": 1.49, "C5–N6": 1.4, "N6–C7": 1.51, "C7–C9": 1.53, "C7–C13": 1.52, "C5–N17": 1.31, "N17–C18": 1.5, "C18–C20": 1.53, "C18–C24": 1.53, "N17–Si28": 1.97, "Si28–I29": 2.61, "Si28–I30": 2.53, "Si28–I31": 2.72}, "bader_charge_e": -0.65, "bader_charges_e": {"C1": -0.05, "C5": 0.99, "N6": -1.38, "C7": 0.32, "C9": 0.02, "C13": -0.0, "C18": 0.29, "C20": 0.01, "C24": 0.03, "Si28": 1.18, "I30": -0.44, "I31": -0.17}, "work_function_eV": {"clean": 5.02, "with_it": 4.15}, "d_band_centre_of_the_bonded_atoms_when_clean_eV": -1.77, "largest_move_of_a_slab_atom_Å": 0.58, "wavenumbers_cm-1": "47i 14 14 29 36 39 41 48 57 72 76 90 95 111 125 135 146 165 174 203 224 230 242 258 302 307 312 327 338 356 386 407 426 447 491 502 569 666 768 812 873 885 896 910 928 932 963 980 994 1075 1103 1111 1114 1141 1152 1232 1282 1293 1296 1309 1327 1344 1356 1357 1365 1387 1393 1407 1410 1415 1426 1441 1447 1453 1455 1502 2734 2756 2880 2907 2935 2937 2957 2962 2971 2981 3008 3009 3014 3019 3026 3029 3046"}}, "notes": ["SiI3N(C(CH3)(NCH(CH3)2))(CH(CH3)2)* is taken as it lands from the gas, with no full bond from its Si to the slab. A form with one may be much lower, and may be the one in which it lands on another face.", "Whatever has over nine atoms other than H is in a wider cell than the rest. Each energy is taken against its own cell's clean slab.", "Past the top further bonds part, to give iPr-amd* + SiI* + 2 I*, so the path doesn't end at the equation's products, and any backward rate follows only from detailed balance.", "In RPBE the reactant lies above the free molecule at this structure, so that method's rates here mean little."], "doubts": ["Some of these results are doubtful; see the notes after them."], "notes_on_the_results": {"doubts": ["SiI3N(C(CH3)(NCH(CH3)2))(CH(CH3)2)* moves distant atoms of the slab by up to 0.42 Å, so its energy may include a change of the face itself.", "The top moves distant atoms of the slab by up to 0.46 Å, so its energy may include a change of the face itself."]}, "run_times": ["a search for a fragment's poses with the learned potential PET-MAD (151 atoms): 1,510 s on 16 vCPUs (Intel Xeon).", "a search for a step's saddles with the learned potential PET-MAD (151 atoms): 4,697 s on 16 vCPUs (Intel Xeon).", "rev-vdW-DF2 search for a saddle and its ends in our DFT code, with the learned potential PET-MAD choosing the steps (151 atoms): 19,787 s on 16 vCPUs (AMD EPYC).", "rev-vdW-DF2 relaxation of a slab in our DFT code (120 atoms): 128 s on 16 vCPUs (Intel Xeon).", "rev-vdW-DF2 single point on a slab in our DFT code, with a search for lower electronic states, 3 runs (120 to 151 atoms): 47 to 2,034 s each on 16 vCPUs (AMD EPYC, Intel Xeon).", "r²SCAN+rVV10 single point on a slab in our DFT code, with a search for lower electronic states, 2 runs (120 to 151 atoms): 778 to 1,125 s each on 16 vCPUs (Intel Xeon).", "optB88-vdW single point on a slab in our DFT code, with a search for lower electronic states, 2 runs (120 to 151 atoms): 124 to 238 s each on 16 vCPUs (AMD EPYC, Intel Xeon).", "RPBE single point on a slab in our DFT code, with a search for lower electronic states, 2 runs (120 to 151 atoms): 61 to 130 s each on 16 vCPUs (AMD EPYC).", "searches for saddles and their ends with a learned potential, and not DFT (151 atoms): 31 s on one shared H100.", "rev-vdW-DF2 relaxation of a held top in our DFT code, with the learned potential PET-MAD choosing the steps (151 atoms): 128 s on 16 vCPUs (AMD EPYC).", "rev-vdW-DF2 force constants of an adsorbate by finite differences in our DFT code, 6 runs (151 atoms): 1,211 to 4,589 s each on 16 vCPUs (AMD EPYC, Intel Xeon)."]}